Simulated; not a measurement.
{"formula": "La4BiNTe", "space_group": "Cmcm", "property": "relaxed structure and formation energy", "method": {"name": "r²SCAN+rVV10", "program": "dft"}, "notes": ["A learned potential took the relaxation's first steps, and DFT finished it. No distortion of lower symmetry was looked for, except any that an order of spins or orbitals brings, so the crystal may be unstable against one.", "The values with spin–orbit coupling rest on a further run, with no atom moved and the spins started along c. All the others leave it out.", "The hull is built from a list of measured and predicted phases of these elements, in the same method. Most of those were relaxed by a learned potential and then loosely by DFT, which in a few left the potential's cell as it was.", "Without spin–orbit coupling, which lowers free atoms of Tl, Pb, Bi and Po, the cohesive energy is too high.", "The states at the Fermi level are averaged over about 0.1 eV.", "A label such as La1 counts that element's sites, in the structure's order.", "The formation energy is relative to double hcp La, rhombohedral Bi, N₂ molecules and trigonal Te.", "Our list of phases has no other structure of this formula, so none was compared."], "caution": "Some of these results are doubtful; see the notes after them.", "structure": {"cell": {"a": 6.656, "b": 18.408, "c": 6.721}, "sites": [["La", "4c", 0, 0.0696, 0.25], ["La", "4c", 0, 0.4201, 0.25], ["La", "8d", 0.25, 0.25, 0], ["Bi", "4c", 0, 0.6096, 0.25], ["N", "4c", 0, 0.2982, 0.25], ["Te", "4c", 0, 0.8894, 0.25]], "relaxed_in": "r²SCAN+rVV10", "before_relaxation": {"source": "a calculated one from the Alexandria database", "space_group": "Cmcm", "cell": {"a": 6.723, "b": 18.284, "c": 6.791}, "sites": [["La", "4c", 0, 0.0707, 0.25], ["La", "4c", 0, 0.4191, 0.25], ["La", "8d", 0.25, 0.25, 0], ["Bi", "4c", 0, 0.6091, 0.25], ["N", "4c", 0, 0.2943, 0.25], ["Te", "4c", 0, 0.8895, 0.25]]}}, "values": {"formation_energy_eV_per_atom": -1.317, "energy_above_hull_meV_per_atom": 85, "cohesive_energy_eV_per_atom": 5.14, "band_gap_eV": 0.0, "states_at_fermi_level_per_eV_per_atom": 0.6, "unenhanced_sommerfeld_coefficient_mJ_per_K2_per_mol_of_atoms": 1.42, "density_g_per_cm3": 7.31, "volume_Å3_per_atom": 29.41, "magnetic_order": "antiferromagnetic", "kind_of_order_is_decided_in_this_method": true, "net_moment_μB_per_formula_unit": 0.0, "formation_energy_with_spin_orbit_eV_per_atom": -1.308, "band_gap_with_spin_orbit_eV": 0.0, "states_at_fermi_level_with_spin_orbit_per_eV_per_atom": 0.6, "dimensions_of_bonding": 3, "is_polar": false, "nearest_neighbours_Å": {"La–N": 2.24, "La–Te": 3.32, "La–Bi": 3.4}, "neighbours": {"La1": "3 Te (1 at 3.32 and 2 at 3.44 Å), 2 Bi at 3.41 Å and 8 La (4 at 4.08, 2 at 4.23 and 2 at 4.32 Å)", "La2": "1 N at 2.24 Å, 2 Te at 3.38 Å, 3 Bi (2 at 3.40 and 1 at 3.49 Å) and 4 La at 3.92 Å", "La3": "2 N at 2.53 Å (180° apart), 6 La (2 at 3.33, 2 at 3.36 and 2 at 3.92 Å), 2 Te at 3.49 Å and 2 Bi at 3.50 Å", "Bi": "9 La at 3.40 to 3.50 Å", "N": "5 La (1 at 2.24 and 4 at 2.53 Å) [NLa₅ square pyramid]", "Te": "9 La at 3.32 to 3.49 Å"}, "lowest_mixture_of_other_formulas": [{"formula": "La2NTe", "space_group": "P4/nmm", "share_of_atoms": 0.571, "formation_energy_eV_per_atom": -1.756, "structure_is_by_analogy": true}, {"formula": "La2Bi", "space_group": "I4/mmm", "share_of_atoms": 0.429, "formation_energy_eV_per_atom": -0.93, "structure_is_from": "the Materials Project"}], "energy_above_that_mixture_meV_per_atom": 85}, "notes_on_the_results": {"notes": ["Through its 3 Te, La1 shares edges with 2 La, and corners with 20 La (La–Te–La 72 to 155°). Through its 1 N and 2 Te, La2 shares edges with 4 La, and corners with 12 La (La–Te–La 80 to 161°). Through its 2 N and 2 Te, La3 shares edges with 6 La, and corners with 12 La (La–Te/N–La 72 to 139°). That count leaves out Bi.", "Only some starts reach its moments, and DFT often gives such a metal moments that the real one lacks, so this one's may not be real.", "Against the structure on which the magnetic orders were first compared, the lowest one's relaxation strains the crystal by up to 1.0% and shifts atoms by up to 0.07 Å."], "on_the_method": {"known_error": "On compounds with a large volume per atom in our tests, it missed measured formation enthalpies by 0.06 eV per atom and volumes by 1.7% on average. Its competing phases and elements may have used any of our builds. Put on one zero, their energies agreed within 0.13 meV per atom in nine of ten, but about one magnetic run in fifty ended in another state."}}, "run_times": {"relaxation_and_ground_state": ["The learned potential PET-MAD, first guess at the structure, which DFT may not use (14 atoms): 15 s on 4 vCPUs (AMD EPYC).", "r²SCAN+rVV10 single point, 3 runs (14 atoms): from 27 s (96 k-points, light settings) to 59 s (100 k-points, light settings) on 4 vCPUs (Intel Xeon), summing to 2.3 min.", "r²SCAN+rVV10 single point, 15 runs: from 13 s (14 atoms, 120 k-points, light settings) to 2.3 min (28 atoms, 120 k-points, spin-polarised) on 16 vCPUs (Intel Xeon), summing to 13 min.", "r²SCAN+rVV10 relaxation, 3 runs: from 31 s (14 atoms, 120 k-points, 8 steps) to 2.5 min (28 atoms, 50 k-points, spin-polarised, 7 steps) on 16 vCPUs (Intel Xeon), summing to 5.1 min.", "r²SCAN+rVV10 single point with band energies (28 atoms, 120 k-points, bands at 90 k-points, spin-polarised): 4.8 min on 16 vCPUs (Intel Xeon).", "r²SCAN+rVV10 single point with density of states (28 atoms, 36 k-points, 288-point k-mesh for the density of states, spin-polarised): 2.7 min on 16 vCPUs (Intel Xeon).", "r²SCAN+rVV10+SOC single point with density of states (28 atoms, 36 k-points, 288-point k-mesh for the density of states): 16 min on 16 vCPUs (Intel Xeon).", "Together these used 11 vCPU-hours."]}}